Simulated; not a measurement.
{"material": "LuRu", "space_group": "Pm-3m (221)", "method": "Plane-wave PAW DFT in our DFT code, on a perfect, fully ordered crystal, which may really be disordered, or stable only at another pressure or temperature. The main method, r²SCAN, relaxed it at 0 K within its space group, and searched its primitive cell for a lower electronic or magnetic state. Its Fermi surface is in r²SCAN, PBEsol, LAK (the meta-GGA of Lebeda, Aschebrock and Kümmel), HSE06 and r²SCAN with spin–orbit coupling, all from that structure and any moments, with no further search. Spin–orbit coupling is left out unless it's named. The interpolated bands were cut into sheets at a row of energies, for a thermal mean at 295 K, and Chambers's formula was summed over the electrons' semiclassical orbits on them, without magnetic breakdown. Except in any section on phonons, the scattering isn't calculated. Every state is assumed to have either the same mean free path λ or the same relaxation time, whose size then cancels from the weak-field Hall coefficient. In LAK the sheets are the program's coarser ones, since the run with the usual ones failed. The Hall tensors for assumed scattering in LAK, at 295 K, and any bands' parts of them, come instead from further runs, in which our own code summed the weak-field limit of Chambers's formula over the sheets' triangles, with no orbits. Those sheets were cut at the usual accuracy, though in LAK without the program's optional refinement.", "definitions": "The Hall tensor R is that of E = (R B) × J, and is negative for electrons. Its mean is a third of its trace. The Hall density is 1/|eR|, from that mean, and counts the carriers only for a single round pocket. ρλ is the resistivity times an equal path, and its mean is that of the mean conductivity. The Hall mobility is the size of the mean R over the mean resistivity, so in an anisotropic metal it mixes directions. It's left out where the anisotropy is extreme, or puts it above the mobility for every choice of axes. The ballistic conductance is per area of the named plane. x lies along a, y in the plane of a and b, and z at right angles to both.", "tests": "Our tests, as shares of a Hall tensor's largest component (or of 0.5e-10 m³/C, if that is more), for assumed scattering: in the main method, finer meshes and sheets moved about 4,000 metals' tensors at 0 K by a median 0.3%, about one in 100 by over 10%, and the worst by 56%. Our own sum over the triangles stands in for the orbits where the usual sheets failed, where ρλ differs over tenfold between directions, or where the tensors at 0 and 295 K lie very far apart. In PBEsol, VASP with BoltzTraP2 repeated 131 cells of up to 8 atoms within a median 2.5% for equal paths and 5% for equal times, though a tenth were over about 20% off, and the worst 73%. The finer settings moved the mean transverse magnetoresistance at 100 T nm by a median 0.3% of itself and up to 20%, where it's over 0.001%. HSE06's k-mesh is twice as coarse as the others', and neither it nor the phonons' meshes were tested.", "lab_check": "Our Hall coefficients missed their lab check, which was fixed beforehand for equal paths. In 15 nonmagnetic compounds at room temperature, two of them silicides and none an aluminide, the main method's differed from the measured ones by a median 59%, with one sign wrong, and 5 of 14 elements' signs were wrong too. For equal times the compounds' differed by 57%, with no sign wrong. With the phonons' own scattering they differed by 39%, with no sign wrong, in the 14 that gave a value. Most of the measurements are of films or were read off figures, and three doubtful ones were left out. Other studies of three of our worst misses, which we looked for only afterwards, differ from those used by up to tenfold and lie nearer to ours, so these figures may overstate our errors up to twofold.", "series": ["Crystals in Pm-3m with 1 Ru and 1 X in the primitive cell: Hall coefficients", "Crystals in Pm-3m with 1 Lu and 1 X in the primitive cell: Hall coefficients"], "doubts": ["Some of these results are doubtful; see the notes after them."], "with_the_phonons'_scattering": {"method": "The linearised Boltzmann equation was solved at 295 K, at each functional's own 0 K lattice and without spin–orbit coupling, with harmonic phonons and their couplings from density-functional perturbation theory. It leaves out thermal expansion, anharmonicity, defects and all other scattering. The mean free path is ρλ over the resistivity, averaged over three axes.", "by_method": {"r²SCAN": {"Hall_coefficient_1e-10_m3_C": 0.972, "resistivity_uohm_cm": 6.95, "mean_free_path_nm": 10.1, "Hall_mobility_cm2_V_s": 14.0, "cell_lengths_A": [3.312, 3.312, 3.312]}, "PBEsol": {"Hall_coefficient_1e-10_m3_C": 1.15, "resistivity_uohm_cm": 9.19, "mean_free_path_nm": 7.09, "Hall_mobility_cm2_V_s": 12.0, "cell_lengths_A": [3.286, 3.286, 3.286]}, "RPBE": {"Hall_coefficient_1e-10_m3_C": 1.12, "resistivity_uohm_cm": 9.66, "mean_free_path_nm": 7.13, "Hall_mobility_cm2_V_s": 12.0, "cell_lengths_A": [3.371, 3.371, 3.371]}}, "the_resistivity's_lab_check": "This method missed its lab check. At room temperature the main method differed from the measured phonon-limited resistivities of 10 compounds by a factor of 1.6 on average (7 too low). Studies of one compound can differ by 70%. It differed from 16 less certain values, most of which include defects' resistance, by a factor of 1.9 on average (15 too low)."}, "Hall_coefficient_at_295_K_for_assumed_scattering_1e-10_m3_C": {"r²SCAN": {"equal_mean_free_paths": 1.08, "equal_relaxation_times": 0.462}, "PBEsol": {"equal_mean_free_paths": 1.15, "equal_relaxation_times": 0.444}, "LAK": {"equal_mean_free_paths": 0.985, "equal_relaxation_times": 0.576}, "HSE06": {"equal_mean_free_paths": 0.758, "equal_relaxation_times": 0.592}, "r²SCAN with spin–orbit coupling": {"equal_mean_free_paths": 1.06, "equal_relaxation_times": 0.493}}, "its_mean_for_equal_paths": {"sign": "All 5 methods with a value have it positive, though they share that assumption.", "range_across_methods_1e-10_m3_C": 0.392, "as_percent_of_their_mean_size": 39.0}, "from_that_mean": {"r²SCAN": {"sign": "as of holes", "Hall_density_1e22_per_cm3": 5.78, "Hall_density_per_atom": 1.05, "Hall_mobility_for_each_nm_of_path_cm2_V_s": 1.54}, "PBEsol": {"sign": "as of holes", "Hall_density_1e22_per_cm3": 5.45, "Hall_density_per_atom": 0.99, "Hall_mobility_for_each_nm_of_path_cm2_V_s": 1.74}, "LAK": {"sign": "as of holes", "Hall_density_1e22_per_cm3": 6.33, "Hall_density_per_atom": 1.15, "Hall_mobility_for_each_nm_of_path_cm2_V_s": 1.35}, "HSE06": {"sign": "as of holes", "Hall_density_1e22_per_cm3": 8.23, "Hall_density_per_atom": 1.5, "Hall_mobility_for_each_nm_of_path_cm2_V_s": 0.987}, "r²SCAN with spin–orbit coupling": {"sign": "as of holes", "Hall_density_1e22_per_cm3": 5.89, "Hall_density_per_atom": 1.07, "Hall_mobility_for_each_nm_of_path_cm2_V_s": 1.51}}, "by_band_in_r²SCAN_for_equal_paths": {"about": "The bands near the Fermi level, upwards in energy, but for those with next to no part. Two that a screw axis sticks together on a face of the zone count as one.", "bands": [{"percent_of_the_conductivity": 0.0, "part_of_the_mean_Hall_coefficient_1e-10_m3_C": 0.005}, {"percent_of_the_conductivity": 33.8, "part_of_the_mean_Hall_coefficient_1e-10_m3_C": 0.932}, {"percent_of_the_conductivity": 66.2, "part_of_the_mean_Hall_coefficient_1e-10_m3_C": 0.142}]}, "magnetoresistance": {"about": "The rise of the resistivity in a field, in % and to no finer than 0.001, for equal paths. It depends only on the field times the path. A mean is over fields and currents along x, y and z. These values have no lab check.", "transverse_mean": {"r²SCAN": {"100 T nm": 0.81, "1000 T nm": 21.0}, "PBEsol": {"100 T nm": 0.62, "1000 T nm": 20.0}, "LAK": {"100 T nm": 1.0, "1000 T nm": 21.0}, "HSE06": {"100 T nm": 1.0, "1000 T nm": 19.0}, "r²SCAN with spin–orbit coupling": {"100 T nm": 0.67, "1000 T nm": 21.0}}, "longitudinal_mean": {"r²SCAN": {"100 T nm": 0.37, "1000 T nm": 8.4}, "PBEsol": {"100 T nm": 0.32, "1000 T nm": 8.8}, "LAK": {"100 T nm": 0.46, "1000 T nm": 8.8}, "HSE06": {"100 T nm": 0.33, "1000 T nm": 7.5}, "r²SCAN with spin–orbit coupling": {"100 T nm": 0.25, "1000 T nm": 7.7}}}, "Fermi_surface": {"r²SCAN": {"rho_lambda_1e-16_ohm_m2": 7.02, "mean_speed_1e5_m_s": 7.69, "ballistic_conductance_1e15_S_m2": {"(001)": 0.984, "(110)": 1.09, "(111)": 1.11}}, "PBEsol": {"rho_lambda_1e-16_ohm_m2": 6.6, "mean_speed_1e5_m_s": 6.84, "ballistic_conductance_1e15_S_m2": {"(001)": 1.06, "(110)": 1.16, "(111)": 1.18}}, "LAK": {"rho_lambda_1e-16_ohm_m2": 7.31, "mean_speed_1e5_m_s": 7.98, "ballistic_conductance_1e15_S_m2": {"(001)": 0.942, "(110)": 1.05, "(111)": 1.07}}, "HSE06": {"rho_lambda_1e-16_ohm_m2": 7.69, "mean_speed_1e5_m_s": 9.72, "ballistic_conductance_1e15_S_m2": {"(001)": 0.888, "(110)": 0.998, "(111)": 1.02}}, "r²SCAN with spin–orbit coupling": {"rho_lambda_1e-16_ohm_m2": 7.02, "mean_speed_1e5_m_s": 7.51, "ballistic_conductance_1e15_S_m2": {"(001)": 0.985, "(110)": 1.09, "(111)": 1.11}}}, "at_0_K": {"Hall_coefficient_1e-10_m3_C": {"r²SCAN": {"equal_mean_free_paths": 1.08, "equal_relaxation_times": 0.456}}, "largest_change_of_a_component_with_finer_meshes_and_sheets_in_r²SCAN": {"equal_mean_free_paths": {"1e-10_m3_C": 0.001, "percent_of_the_largest_component": 0.1}, "equal_relaxation_times": {"1e-10_m3_C": 0.001, "percent_of_the_largest_component": 0.2}}}, "copper_calculated_likewise": {"Hall_coefficient_at_295_K_1e-10_m3_C": {"with_the_phonons'_scattering": {"r²SCAN": -0.399, "PBEsol": -0.389, "RPBE": -0.477}, "equal_mean_free_paths": {"r²SCAN": -0.357, "PBEsol": -0.358, "LAK": -0.35, "HSE06": -0.375}, "equal_relaxation_times": {"r²SCAN": -0.452, "PBEsol": -0.453, "LAK": -0.444, "HSE06": -0.472}}, "transverse_magnetoresistance_at_100_T_nm_percent": {"r²SCAN": 0.027, "PBEsol": 0.027, "LAK": 0.027, "HSE06": 0.028}}, "structure_in_r²SCAN": {"conventional_cell": {"lengths_A": [3.3123, 3.3123, 3.3123], "angles_deg": [90.0, 90.0, 90.0]}, "primitive_vectors_A": [[3.3123, 0.0, 0.0], [0.0, 3.3123, 0.0], [0.0, 0.0, 3.3123]], "fractional_sites": [["Lu", 0.0, 0.0, 0.0], ["Ru", 0.5, 0.5, 0.5]]}, "notes_on_the_results": {"doubts": ["In HSE06 the program warned of a possible lower state, with a gap or unpaired spins, though true metals can get that warning too. None was searched for."]}, "run_times": ["r²SCAN relaxation of the crystal, with a search for lower electronic states, in our DFT code (2 atoms): 33 s on 32 vCPUs (AMD EPYC 9755).", "r²SCAN Fermi sheets at 295 K, with their orbits in a magnetic field, in our DFT code (2 atoms): 225 s on 16 vCPUs (AMD EPYC 9755).", "r²SCAN Fermi sheets at 0 K, with their orbits in a magnetic field, in our DFT code, 2 runs (2 atoms): 7 to 17 s each on 16 vCPUs (AMD EPYC, Intel Xeon).", "PBEsol Fermi sheets at 295 K, with their orbits in a magnetic field, in our DFT code (2 atoms): 55 s on 16 vCPUs (Intel Xeon).", "LAK Fermi sheets at 295 K, with their orbits in a magnetic field, in our DFT code, in which at least one calculation stopped for want of memory: 45 s on 16 vCPUs (AMD EPYC).", "LAK Fermi sheets at 295 K, with their orbits in a magnetic field, in our DFT code (2 atoms): 24 s on 16 vCPUs (Intel Xeon).", "HSE06 Fermi sheets at 295 K, with their orbits in a magnetic field, in our DFT code (2 atoms): 75 s on 16 vCPUs (AMD EPYC).", "r²SCAN with spin–orbit coupling Fermi sheets at 295 K, with their orbits in a magnetic field, in our DFT code (2 atoms): 129 s on 16 vCPUs (AMD EPYC 9755).", "r²SCAN phonons and their Hall coefficient, in our DFT code (2 atoms): 241 s on 32 vCPUs (Intel Xeon).", "PBEsol relaxation of the crystal, with a search for lower electronic states, in our DFT code (2 atoms): 12 s on 32 vCPUs (AMD EPYC).", "PBEsol phonons and their Hall coefficient, in our DFT code (2 atoms): 220 s on 32 vCPUs (Intel Xeon).", "RPBE relaxation of the crystal, with a search for lower electronic states, in our DFT code (2 atoms): 13 s on 32 vCPUs (AMD EPYC).", "RPBE phonons and their Hall coefficient, in our DFT code (2 atoms): 77 s on 32 vCPUs (AMD EPYC).", "LAK Fermi sheets at 295 K, for the sum over their triangles, in our DFT code (2 atoms): 15 s on 16 vCPUs (Intel Xeon)."]}